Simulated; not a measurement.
{"formula": "CrMn2Ru", "space_group": "Fm-3m", "property": "magnetocrystalline anisotropy and orbital moments", "method": {"name": "r²SCAN with spin–orbit coupling, by second variation with a local stand-in for r²SCAN's exchange–correlation kernel in the spins' response", "program": "dft", "known_error": "We haven't tested its orbital moments against measurements."}, "notes": ["In the calculated order, spins are opposed in all of the Cr–Mn pairs at 2.61 Å and in none of the Mn–Mn pairs at 3.02 Å. The real crystal's pattern can be another.", "Orbital moments are means over a site's atoms, within atomic spheres, in second variation, and positive where parallel to the atom's spin.", "The finest k-mesh has 729 points, with 44 empty bands and a smearing of 0.1 eV.", "The remaining notes are on the crystal's structure and ground state.", "r²SCAN can give a metal moments that are too large, or that the real one lacks, and can choose the wrong order.", "r²SCAN's large moments on Mn made several metals' volumes over 5% too large in our tests."], "structure": {"cell": {"a": 6.037}, "sites": [["Cr", "4a", 0, 0, 0], ["Mn", "8c", 0.25, 0.25, 0.25], ["Ru", "4b", 0.5, 0.5, 0.5]], "relaxed_in": "r²SCAN", "starting_structure": "a calculated one from the Alexandria database"}, "values": {"anisotropy_constant_MJ_per_m3": null, "spin_magnetisation_T": 0.86, "orbital_moments_μB": {"spins along a": {"Cr": -0.01, "Mn": 0.013, "Ru": -0.037}}}, "ground_state": {"method": "r²SCAN", "program": "dft", "energy_above_hull_meV_per_atom": 0, "magnetic_order": "ferrimagnetic"}, "notes_on_the_results": {"notes": ["Spin–orbit coupling is added to the collinear state by second variation. In r²SCAN the spin moments within atomic spheres are Cr −3.09, Mn 3.56, Ru 0.34 μB.", "The crystal and its order are cubic, so to second order in the coupling no direction is favoured. The fourth-order constant that is left isn't calculated. In a metal it is usually some hundredths of a MJ/m³, but can be much more where an atom has a large orbital moment."]}, "run_times": {"this_property": ["r²SCAN single point with force-theorem magnetic anisotropy (4 atoms, 9×9×9 k-mesh, spin-polarised): 23 s on 4 vCPUs (Intel Xeon)."]}}